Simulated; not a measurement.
{"molecule": "AlCl(NMe3)", "what": "The cross section and rate for the ionisation of chloro(trimethylamine)aluminium by electrons, with its polarisability, in the gas", "formula": "C3H9AlClN", "ligands": {"NMe3": "trimethylamine"}, "about": "Each species is calculated as one molecule in vacuum, in its lowest form found. Molecules are chosen to fill series, and some have never been made.", "series": ["The ions of MCl(NMe3), in the gas", "The ions of Al(NMe3)X, in the gas", "The ions of AlClL (L neutral), in the gas", "The ions of AlClₙ(NMe3), in the gas"], "method": {"structure": "The lowest form found of the neutral, a singlet, from starts that the learned potential OrbMol-v2 proposed. It was relaxed in ωB97X-D3(BJ), in PySCF.", "cross_section": "The binary-encounter-Bethe (BEB) model of Kim and Rudd (Phys. Rev. A 50, 3954), a formula with no fitted constant, on the binding and kinetic energies of Hartree–Fock orbitals from PySCF 2.15.1. Those are in def2-TZVP. The level with the largest share (95%) of the orbital that ωB97X-D3(BJ)'s ion lacks is moved to ωB97M-V's vertical ionisation energy, as is any that lies above that, and the others keep Hartree–Fock's energies, which are often too deep. The rates depend strongly on those levels, so they're rougher than the peak. It's the total over all the ions that a collision gives, but leaves out excitation followed by autoionisation. Orbitals of like energies are listed together. Atoms beyond Ne have that basis uncontracted, and SBKJC core potentials, after Huo and Kim (Chem. Phys. Lett. 319, 576). Ionisation from those cores is left out.", "on_G₀W₀'s_levels": "The same sum, on ωB97X-D3(BJ)'s orbitals in that basis, with their binding energies from PySCF's G₀W₀ (density-fitted, by analytic continuation), and with no level moved. Each estimates a band of the photoelectron spectrum, without spin–orbit coupling, though beyond about 20 eV a real band often breaks up into satellites. Levels that DFT puts deeper than 40 eV only keep DFT's energies, and are marked so. A level's make-up is Löwdin's, in the free atoms' orbitals.", "dipole_and_polarisability": "ωB97M-V without its VV10 term, in PySCF, with all electrons in x2c-TZVPPall and diffuse functions. The polarisability is the electronic part alone, from the dipole in small static fields."}, "checks_against_measurements": ["On 13 measured peak cross sections of main-group molecules (etchants, CO2 and halides of Si, Ga, Ge and Sn), BEB on Hartree–Fock's levels is off by a mean of 1.54 Å² (20.6%), and it misses the limits that were set beforehand (20% in values, 50% in their differences, and 85% of those with the right sign). Its mean signed error is -9.8%, and its largest is 3.71 Å². Its differences between related molecules are 38% off, and 10 of the 11 that are clearly not zero have the right sign. On those 13, BEB on G₀W₀'s levels is off by 22.7%, and misses the limits too. On 7 more (alcohols, oxides of nitrogen and C2H2), which are too few to judge, the two are off by 12.5% and 20.6%, or 16.1% and 19.5% with a rough value for SiMe4.", "The rates, and the cross sections away from the peak, aren't checked.", "On 240 measured photoelectron bands up to 20 eV, of 50 small closed-shell molecules with no metal (matched in order), G₀W₀ is off by a mean of 0.24 eV (1.6%) and at most 1.0 eV, which passes the limit of 3% that was set beforehand. On 58 measured first bands of closed shells, many with heavy atoms, G₀W₀ is off by a mean of 0.15 eV (1.3%) and at most 0.5 eV, which passes the limit of 3% that was set beforehand. Radicals' aren't checked.", "On 16 measured polarisabilities (of hydrides, halides, three metallocenes and OsO4), ωB97M-V is off by a mean of 0.31 Å³ (3.6%), which passes the limit of 6% that was set beforehand, as do its trends. It had no case like this one, so this counts as unchecked."], "vertical_ionisation_energy_eV": {"ωB97M-V": 7.43, "PBE0-D3(BJ)": 7.24, "r²SCAN-D4": 7.11, "B2GP-PLYP-D3(BJ)": 7.26, "CCSD(T)": 7.4}, "Hartree–Fock_orbitals_[binding_eV,kinetic_eV,electrons]": [[7.2, 12.2, 2, "moved to the ionisation energy"], [11.5, 25.3, 2], [11.6, 21.9, 2], [12.1, 34.0, 2], [13.9, 21.3, 2], [14.8, 35.2, 4], [15.0, 29.5, 2], [16.0, 27.8, 4], [18.2, 31.1, 4], [19.1, 26.4, 2], [23.1, 38.2, 2], [26.9, 36.8, 4], [28.1, 14.4, 2], [34.8, 46.4, 2], [306.9, 435.9, 6], [425.1, 601.9, 2]], "BEB_cross_section_Å²": {"8 eV": 0.26, "10 eV": 1.17, "12 eV": 2.02, "15 eV": 3.83, "20 eV": 7.43, "30 eV": 12.5, "50 eV": 16.4, "70 eV": 16.9, "100 eV": 16.1, "200 eV": 12.4, "500 eV": 7.15, "1000 eV": 4.3}, "its_peak": {"eV": 68, "Å²": 16.9}, "BEB_rate_coefficient_for_Maxwellian_electrons_m³_per_s": {"kT = 2 eV": {"value": 1.2e-15, "with_the_methods'_highest_and_lowest_ionisation_energies": [1.2e-15, 1.5e-15]}, "kT = 3 eV": {"value": 6.6e-15, "with_the_methods'_highest_and_lowest_ionisation_energies": [6.6e-15, 7.5e-15]}, "kT = 5 eV": {"value": 3.1e-14, "with_the_methods'_highest_and_lowest_ionisation_energies": [3.1e-14, 3.4e-14]}, "kT = 10 eV": {"value": 1.3e-13, "with_the_methods'_highest_and_lowest_ionisation_energies": [1.3e-13, 1.4e-13]}}, "on_G₀W₀'s_levels": {"G₀W₀_levels_[binding_eV,kinetic_eV,electrons,make-up]": [[7.4, 14.3, 2, "57% Al 3s, 22% Al 3p"], [10.7, 26.5, 2, "82% Cl 3p"], [10.9, 22.0, 2, "94% Cl 3p"], [11.2, 33.6, 2, "34% Cl 3p, 33% N 2p"], [13.0, 20.5, 2, "56% Cl 3p, 21% Al 3s"], [13.9, 35.4, 4, "50% C 2p, 30% H 1s"], [14.2, 30.2, 2, "57% C 2p, 40% H 1s"], [15.0, 28.4, 4, "60% C 2p, 34% H 1s"], [16.9, 32.1, 4, "49% C 2p, 22% H 1s"], [17.5, 26.1, 2, "45% C 2p, 27% N 2p"], [20.8, 39.1, 2, "36% H 1s, 24% C 2s"], [23.6, 14.9, 2, "83% Cl 3s"], [23.9, 37.6, 4, "46% C 2s, 29% H 1s"], [29.8, 47.1, 2, "44% N 2s, 25% C 2s"], [280.9, 435.5, 6, "99% C 1s", "DFT's"], [393.9, 601.4, 2, "100% N 1s", "DFT's"]], "BEB_cross_section_Å²": {"8 eV": 0.233, "10 eV": 1.08, "12 eV": 2.17, "15 eV": 4.35, "20 eV": 8.51, "30 eV": 14.2, "50 eV": 18.3, "70 eV": 18.8, "100 eV": 17.8, "200 eV": 13.6, "500 eV": 7.78, "1000 eV": 4.66}, "its_peak": {"eV": 66, "Å²": 18.8}, "BEB_rate_coefficient_for_Maxwellian_electrons_m³_per_s": {"kT = 2 eV": 1.3e-15, "kT = 3 eV": 7e-15, "kT = 5 eV": 3.5e-14, "kT = 10 eV": 1.5e-13}, "agreement": "Its first level, at 7.45 eV, is within 1% of ωB97M-V's vertical ionisation energy. Its peak is 11% above that on Hartree–Fock's levels, and its rate at kT = 3 eV is 7% above theirs."}, "in_ωB97M-V": {"dipole_moment_D": 5.39, "mean_polarisability_Å³": 15.7}, "atoms_in_ωB97X-D3(BJ)_Å": "Al 0.000 0.000 0.000; Cl -1.969 0.994 0.002; C -0.193 0.989 2.886; N 0.674 1.241 1.727; C 2.049 0.806 2.011; C 0.653 2.661 1.348; H -0.221 -0.093 3.092; H 0.184 1.511 3.784; H -1.211 1.328 2.659; H 2.055 -0.267 2.250; H 2.476 1.372 2.859; H 2.675 0.959 1.120; H -0.382 2.969 1.153; H 1.087 3.291 2.145; H 1.240 2.801 0.427", "run_times": ["ωB97X-D3(BJ) relaxations of a neutral species, with its vibrations, and its single points in four functionals and with spin–orbit coupling, and its ions at that structure, its Hartree–Fock orbitals and its dipole in small fields, in PySCF (15 atoms): 561 s on 8 vCPUs (Intel Xeon).", "ωB97X-D3(BJ) single points of a neutral and its cation, with the neutral's Hartree–Fock orbitals and G0W0 levels, in PySCF (15 atoms): 131 s on 4 vCPUs (Intel Xeon)."]}